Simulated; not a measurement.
{"formula": "Mn6Co5Ir", "space_group": "Immm", "property": "Mössbauer parameters", "of": {"nucleus": "193Ir"}, "method": {"name": "r²SCAN", "program": "dft", "known_error": "These runs use the DFT code's usual PAW data, as the ground state did."}, "notes": ["The hyperfine field rests on the calculated magnetic order, leaves out its orbital and dipolar parts, which can be as large, and isn't given as a value. It has hardly been tested at this nucleus, and may be several times off.", "Spin–orbit coupling is left out, which can move the gradients at and beside Ir. In our tests it moved some heavy elements' by next to nothing, and Bi's in Bi₂Se₃ by over half.", "The gradients are those of the magnetic state, whose order, uneven filling of the orbitals or slight distortion can give a site a gradient or an asymmetry that the structure's symmetry forbids.", "The remaining notes are on the crystal's structure and ground state.", "r²SCAN puts the magnetic metals Cr, Fe and Co too low in energy beside many of their compounds, so one that has been made can seem unstable, most of all where that element is among its competing phases.", "r²SCAN can give a metal moments that are too large, or that the real one lacks, and can choose the wrong order.", "r²SCAN's large moments on Mn made several metals' volumes over 5% too large in our tests."], "structure": {"cell": {"a": 4.073, "b": 5.76, "c": 12.207}, "sites": [["Mn", "4g", 0, 0.2391, 0], ["Mn", "8l", 0, 0.255, 0.3295], ["Co", "2b", 0, 0.5, 0.5], ["Co", "4i", 0, 0, 0.1673], ["Co", "4j", 0.5, 0, 0.3349], ["Ir", "2c", 0.5, 0.5, 0]], "relaxed_in": "r²SCAN", "starting_structure": "a calculated one from the Alexandria database"}, "values": {"sites": {"Ir": {"isomer_shift_mm_per_s": 1.37, "quadrupole_splitting_mm_per_s": 0.32, "Vzz_1e21_V_per_m2": 2.01, "asymmetry": 0.49, "Vzz_axis": "along b", "contact_hyperfine_field_T": null}}}, "ground_state": {"method": "r²SCAN", "program": "dft", "energy_above_hull_meV_per_atom": 64, "magnetic_order": "ferromagnetic"}, "notes_on_the_results": {"notes": ["The parameters are for atoms at rest. Velocities are for the γ ray of 73 keV. The splitting has the sign of eQVzz, for the ground level's tabulated quadrupole moment Q of +751 mb (Stone, IAEA, INDC(NDS)-0833, 2021).", "At Ir, a coarser mesh of k-points changes the quadrupole splitting by 0.02 mm/s.", "At Ir the calculation gives a contact hyperfine field of −170.7 T, counted as positive along the crystal's net spin moment.", "By Löwdin's projections in the DFT code, Ir's d orbitals hold 8.06 electrons, and dxy + dx²−y² − (dxz + dyz)/2 − dz² is +0.02, with z along the axis of Vzz. These counts move charge from anions to cations, so they compare only between sites with like neighbours, and to about 0.03 electron. A positive imbalance makes Vzz more positive, but uneven p orbitals, which aren't counted, often outweigh it.", "The isomer shift is against Ir metal, from the density at the nucleus by a straight line that is fitted to the measured shifts of 7 sites. So few sites make the known error itself unsure, and five of them are complex ions, which we calculated in salts of our own choice."]}, "run_times": {"this_property": ["r²SCAN single point with electric field gradients (12 atoms, 1,296 k-points, spin-polarised): 85 s on 16 vCPUs (Intel Xeon).", "r²SCAN single point with electric field gradients on a coarser k-mesh as a check (12 atoms, 576 k-points, spin-polarised): 96 s on 4 vCPUs (Intel Xeon).", "r²SCAN single point (12 atoms, 576 k-points, spin-polarised): 42 s on 16 vCPUs (AMD EPYC).", "Together these used 40 vCPU-minutes."]}}